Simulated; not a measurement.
{"formula": "Hf2PdZn3", "space_group": "P6/mmm", "property": "orbital make-up of the electronic states", "method": {"name": "r²SCAN, with Löwdin's projections of the states", "program": "our DFT code", "known_error": "In our tests on 61 crystals, our DFT code and VASP agreed within 0.05 eV on a centre and 1 point on a share nine times in ten, but another choice of orbitals often changes a share by 10 to 60% of itself, and typically moves a centre by 0.1 eV, or by 0.3 for an early metal's d and 0.7 for a metal's p."}, "notes": ["Our DFT code projects the states on free atoms' orbitals, made orthogonal by Löwdin's method, and our own script averages over energy, so counts and shares are approximate.", "A shell's centre is the mean energy of the middle 80% of its filled states, over all its element's atoms, and its marks are the means around their 10% and 90% points. Its count includes its share of the bonds, so a formally empty shell has one too.", "In our tests against measurement (in arXiv:1505.05245 and arXiv:2007.11150), r²SCAN put the d states of Zn and Cd 1.6 to 3.2 eV too high.", "Energies are from the Fermi level, and states are counted down to −12 eV, or −17 for Hf 5d and Zn 3d. A shell may have gaps between its marks, so its centre is a mean and needn't be a level. Weight in a distant band can pull a mark far out, and the centre too.", "Densities of states are of both spins, and are converged to about 5%, except beside narrow peaks and in dips. Those at the Fermi level are averaged over about 0.1 eV, so beside a steep edge they take in its tail.", "The rest of the states lies in shells that aren't named, such as most elements' outer s, or in no orbital, as between the atoms. Most metals' empty p shells aren't projected on, so their neighbours' counts and shares take in part of that weight.", "These states are calculated without spin–orbit coupling, which would split Hf 5d."], "values": {"filled_shells": {"Hf 5d": {"electrons_per_atom": 3.4, "centre_eV": -2.22, "lower_mark_eV": -5.9, "upper_mark_eV": -0.3}, "Pd 4d": {"electrons_per_atom": 9.3, "centre_eV": -3.66, "lower_mark_eV": -5.0, "upper_mark_eV": -2.4}, "Zn 3d": {"electrons_per_atom": 9.9, "centre_eV": -7.39, "lower_mark_eV": -7.8, "upper_mark_eV": -6.9}}, "states_at_the_fermi_level_per_eV_per_atom": 0.64, "mean_states_per_eV_per_atom_in_ranges_from_the_fermi_level": {"−1.5 to 0 eV": 0.59, "−0.3 to 0 eV": 0.66, "0 to 0.3 eV": 0.59, "0 to 1.5 eV": 0.46}, "shares_at_the_fermi_level_percent": {"Hf 5d": 63, "Pd 4d": 7, "Zn 3d": 2, "the rest": 28}, "states_at_the_fermi_level_per_eV_per_atom_of_its_element": {"Hf 5d": 1.21, "Pd 4d": 0.28, "Zn 3d": 0.02}}, "structure": {"cell": {"a": 8.662, "c": 3.069}, "sites": [["Hf", "1a", 0, 0, 0], ["Hf", "3f", 0.5, 0, 0], ["Pd", "2d", "1/3", "2/3", 0.5], ["Zn", "6m", 0.164, 0.328, 0.5]], "relaxed_in": "r²SCAN", "starting_structure": "a calculated one from the Alexandria database"}, "ground_state": {"method": "r²SCAN", "program": "our DFT code", "energy_above_hull_meV_per_atom": 51, "magnetic_order": "none"}, "notes_on_the_results": {"notes": ["Within 1.5 eV of the Fermi level the density of states, per eV and atom and averaged over about 0.1 eV, is highest (0.67) at +0.45 eV. It stays above half of that from −2.03 to +0.88 eV, which reaches beyond those 1.5 eV. Within 1.5 eV of the Fermi level it is lowest (0.26) at +1.35 eV."]}, "run_times": {"this_property": ["Our DFT code, r²SCAN single point with density of states (12 atoms, 300 k-points, 1,701-point k-mesh for the density of states): 36 s on 16 vCPUs (Intel Xeon)."]}}